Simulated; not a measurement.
{"formula": "Sr3Pt2Ge2", "space_group": "Immm", "property": "relaxed structure and formation energy", "method": {"name": "r²SCAN", "program": "our DFT code", "known_error": "On alloys and other crystals with few anions or none in our tests, it missed measured formation enthalpies by 0.05 eV per atom and volumes by 1.5% on average. Its competing phases and elements may have used any of our builds. Put on one zero, their energies agreed within 0.13 meV per atom in nine of ten, but about one magnetic run in fifty ended in another state."}, "notes": ["A learned potential took the relaxation's first steps, and DFT finished it. No distortion of lower symmetry was looked for, except any that an order of spins or orbitals brings, so the crystal may be unstable against one.", "The values with spin–orbit coupling rest on a further run, with no atom moved. All the others leave it out. In our tests on six compounds, our DFT code and VASP differed by 0.01 eV per atom on average in the coupling's effect on the formation energy.", "The hull is built from a list of measured and predicted phases of these elements, in the same method. Most of those were relaxed by a learned potential and then loosely by DFT, which in a few left the potential's cell as it was.", "In our tests the cohesive energies of 22 transition metals missed by 0.4 eV per atom on average, and a compound carries its elements' errors in proportion.", "The states at the Fermi level are averaged over about 0.1 eV.", "A label such as Sr1 counts that element's sites, in the structure's order.", "The formation energy is relative to fcc Sr (ferromagnetic in r²SCAN, unlike the real metal; the moments lower that metal by about 8 meV per Sr atom), fcc Pt and diamond Ge.", "Our list of phases has no other structure of this formula, so none was compared."], "values": {"formation_energy_eV_per_atom": -0.824, "energy_above_hull_meV_per_atom": 86, "cohesive_energy_eV_per_atom": 4.33, "band_gap_eV": 0.0, "states_at_fermi_level_per_eV_per_atom": 0.66, "unenhanced_sommerfeld_coefficient_mJ_per_K2_per_mol_of_atoms": 1.55, "density_g_per_cm3": 7.14, "volume_Å3_per_atom": 26.52, "magnetic_order": "none", "formation_energy_with_spin_orbit_eV_per_atom": -0.803, "band_gap_with_spin_orbit_eV": 0.0, "states_at_fermi_level_with_spin_orbit_per_eV_per_atom": 0.64, "dimensions_of_bonding": 3, "is_polar": false, "nearest_neighbours_Å": {"Pt–Ge": 2.46, "Sr–Ge": 3.18, "Sr–Pt": 3.28}, "neighbours": {"Sr1": "4 Pt at 3.36 Å, 8 Ge at 3.44 Å and 4 Sr at 4.06 Å", "Sr2": "2 Ge at 3.18 Å, 5 Pt (1 at 3.28 and 4 at 3.35 Å) and 6 Sr (4 at 3.92 and 2 at 4.06 Å)", "Pt": "2 Ge at 2.46 Å (125° apart) and 7 Sr (1 at 3.28, 4 at 3.35 and 2 at 3.36 Å)", "Ge": "2 Pt at 2.46 Å, 1 Ge at 2.53 Å and 6 Sr (2 at 3.18 and 4 at 3.44 Å)"}, "lowest_mixture_of_other_formulas": [{"formula": "SrPtGe", "space_group": "P2_13", "share_of_atoms": 0.686, "formation_energy_eV_per_atom": -0.996, "structure_is_from": "the Materials Project"}, {"formula": "Sr2Ge", "space_group": "Pnma", "share_of_atoms": 0.171, "formation_energy_eV_per_atom": -0.649, "structure_is_from": "the Materials Project"}, {"formula": "Sr3Pt2", "space_group": "R-3", "share_of_atoms": 0.143, "formation_energy_eV_per_atom": -0.808, "structure_is_from": "the Materials Project"}], "energy_above_that_mixture_meV_per_atom": 86}, "structure": {"cell": {"a": 4.363, "b": 4.67, "c": 18.225}, "sites": [["Sr", "2a", 0, 0, 0], ["Sr", "4j", 0.5, 0, 0.1878], ["Pt", "4j", 0.5, 0, 0.3676], ["Ge", "4i", 0, 0, 0.4305]], "relaxed_in": "r²SCAN", "before_relaxation": {"source": "a calculated one from the Alexandria database", "space_group": "Immm", "cell": {"a": 4.377, "b": 4.67, "c": 18.47}, "sites": [["Sr", "2a", 0, 0, 0], ["Sr", "4j", 0.5, 0, 0.1874], ["Pt", "4j", 0.5, 0, 0.3663], ["Ge", "4i", 0, 0, 0.4312]]}}, "notes_on_the_results": {"notes": ["No moments survive from a start with parallel spins."]}, "run_times": {"relaxation_and_ground_state": ["The learned potential PET-MAD, first guess at the structure, which DFT may not use (7 atoms): 17 s on 4 vCPUs (AMD EPYC).", "Our DFT code, r²SCAN single point, 4 runs (7 atoms): from 8 s (160 k-points, light settings) to 16 s (512 k-points) on 4 vCPUs (AMD EPYC), summing to 46 s.", "Our DFT code, r²SCAN relaxation (7 atoms, 243 k-points, 7 steps): 13 s on 16 vCPUs (AMD EPYC).", "Our DFT code, r²SCAN single point with band energies (7 atoms, 243 k-points, bands at 220 k-points): 8 s on 16 vCPUs (AMD EPYC).", "Our DFT code, r²SCAN single point with density of states (7 atoms, 144 k-points, 1,152-point k-mesh for the density of states): 10 s on 16 vCPUs (AMD EPYC).", "Our DFT code, r²SCAN+SOC single point with density of states (7 atoms, 144 k-points, 1,152-point k-mesh for the density of states): 26 s on 16 vCPUs (AMD EPYC).", "Together these used 19 vCPU-minutes."]}}